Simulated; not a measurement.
{"formula": "YbAu2Si2", "space_group": "I4/mmm", "property": "optical response and colour of a metal", "method": {"name": "r²SCAN", "program": "dft", "known_error": "In our tests on 21 metals, its reflectance near 633 nm missed the measured one by 4 percentage points in the median, but by 19 to 28 in copper, TiN and AuAl₂, and in an earlier test by 38 in VN."}, "notes": ["The spectrum is that of independent particles, without local fields or spin–orbit coupling. The free electrons' damping isn't calculated, but taken as 0.1 eV. The transitions between bands are smeared by 0.1 eV, and their lifetimes, which would smooth peaks and dips, are left out.", "A reflectance is a flat surface's at normal incidence, and the colour is that of its mirror reflection in daylight. They and ε are means over polarisations. The film is free-standing and has that mean ε, and the sunlight is AM1.5G. The sphere is far smaller than the wavelength, and a value for a range is a mean over photon energy. The dip is the lowest clear local minimum from 390 to 750 nm, and its place is only rough.", "r²SCAN puts the filled d bands of Au too high, so any transitions from them begin too low, in a true metal by some tenths of an eV. Correlation, which makes the electrons of a narrow f band heavier, is left out, so the real plasma energies are probably lower. r²SCAN misplaces the f levels of Yb, so the transitions from or to them are unreliable.", "The lowest plasmon is taken as the first energy at which ε₁ rises through zero with an ε₂ under 2, or under 5 if that zero is sharp. The strongest peak of energy loss can lie far higher. Over 8 eV ε₁ often grazes zero, so the plasmon can be many eV wide, and another zero could have counted. Its energy hasn't been tested against measurement.", "The remaining notes are on the crystal's structure and ground state.", "r²SCAN binds trivalent Yb too weakly, by about 0.6 eV for each Yb atom beyond its usual error, and divalent YbCl₂ by 0.4, in our tests against measurement. It also puts Yb's filled 4f levels too high, which narrows the gap of a compound of divalent Yb or closes it."], "caution": "The crystal's structure or ground state is in some doubt; see the notes after the results.", "values": {"unscreened_plasma_energy_of_free_electrons_eV": 4.73, "least_unscreened_plasma_energy_over_polarisations_eV": 4.61, "polarisation_of_plasmon_and_onset": "none, as they are those of the mean ε", "lowest_plasmon_eV": 15.31, "interband_onset_eV": null, "reflectance_percent": {"450 nm": 49, "550 nm": 44, "633 nm": 42, "650 nm": 43}, "permittivity_at_633_nm": {"ε1": 2.9, "ε2": 12}, "dip_in_reflectance": {"wavelength_nm": 620, "reflectance_percent": 41}, "interband_ε2": {"0.5 eV": 67, "0.75 eV": 55, "1 eV": 22, "1.25 eV": 17, "1.5 eV": 11, "2 eV": 12, "3 eV": 15, "5 eV": 6.8}, "colour_CIELAB": {"L*": 72, "a*": 0, "b*": -5, "C*": 5}, "sunlight_absorbed_by_an_opaque_piece_percent": 44, "daylight_through_a_10_nm_film_percent": 31, "width_of_hyperbolic_range_eV": 0.0, "absorption_of_a_small_sphere_in_water_um2_per_um3": {"400 to 700 nm": 15, "700 to 1350 nm": 8.2}, "mean_interband_ε2_from_800_to_2500_nm": 34}, "structure": {"cell": {"a": 4.281, "c": 10.079}, "sites": [["Yb", "2a", 0, 0, 0], ["Au", "4d", 0, 0.5, 0.25], ["Si", "4e", 0, 0, 0.3868]], "relaxed_in": "r²SCAN", "starting_structure": "a calculated one from the Materials Project"}, "ground_state": {"method": "r²SCAN", "program": "dft", "energy_above_hull_meV_per_atom": 0, "magnetic_order": "none"}, "notes_on_the_results": {"notes": ["The free electrons' plasma energy is 4.73 eV (4.6 across c and 4.9 along c). The mean ε₁ first rises through zero at 1.69 eV, but with an ε₂ of 13 that is too damped to count as a plasmon. The lowest zero that is sharp, or has little loss, is the plasmon at 15.31 eV.", "Up to 8 eV, the mean ε₂ of the transitions between bands has local peaks of 84 at 0.6 eV and 17 at 2.8 eV. It is already over 1 at 0.3 eV, the lowest energy that is looked at, so no onset is given. A clear window, in which it stays under 1 just above the plasmon, is looked for only where the plasmon lies under 5 eV.", "At 633 nm, depending on the polarisation, it reflects 41% across c and 43% along c, a contrast of 3 points by the unrounded values.", "Between 0.5 and 5 eV, a small sphere of it in water absorbs with its most prominent peak at 1.88 eV, where its cross-section for each volume is 14 μm² per μm³ and ε is 0.91 + 12i for the polarisation that absorbs most. By 5 eV that cross-section has risen further, to 69. The sphere's plasmon needs ε₁ near −3.5 and a small ε₂.", "From 2.40 eV to 3.31 eV, ε₁ is negative for one polarisation and positive for another, and that is the widest of several such stretches. But to count as hyperbolic it has to be larger in size than ε₂ in both, and no such range is 0.05 eV wide. Within that stretch it comes nearest at 3.14 eV, where ε is 1.9 + 17i across c and −1.3 + 12i along c.", "The remaining notes are on the crystal's structure and ground state.", "Spin–orbit coupling takes the ground state's density of states at the Fermi level from 0.41 to 0.60 per eV per atom. So large a change may come from a sharp peak, and is then unreliable."]}, "run_times": {"this_property": ["r²SCAN single point with independent-particle optics (5 atoms, 600 k-points, 33 empty bands): 4.3 min on 4 vCPUs (AMD EPYC)."]}}